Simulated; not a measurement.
{"formula": "MnPaCl6", "space_group": "P-31m", "property": "effective masses", "method": {"name": "r²SCAN+U+rVV10 without spin–orbit coupling or phonons, as the bare bands' conductivity masses, averaged over each edge's carriers at 300 K", "program": "The DFT code and BoltzTraP2 26.3.1"}, "notes": ["A carrier's mass is the harmonic mean over directions.", "The distance to the next band is the least at one k-point, among the states within 0.1 eV of the edge.", "A density-of-states mass is that of one band with both spins which would hold as many carriers.", "The moments are held in their order, which a real crystal may have lost at 300 K. Another order, even of nearly the same energy, can halve or double a heavy mass.", "These masses can depend strongly on the U, and with the same U two codes differed by a quarter in one of our tests. Real carriers in such a crystal may hop as small polarons, which are left out.", "In reality an actinide's 5f bands are much changed by spin–orbit coupling and by correlation, which are left out, so the figures for any edge that is made of them are only a rough guide.", "The remaining notes are on the crystal's structure and ground state.", "Few compounds of Pa have been made, so a missing competing phase is likelier than usual.", "A partly filled 5f shell has several states in r²SCAN, and a calculation can end in one that is up to 0.1 eV per atom above the lowest, with another gap and another ranking of the magnetic orders.", "r²SCAN puts the filled 5f levels of protactinium too high and the empty ones too low, so the real gap may be much wider than r²SCAN's, as it was by 1.5 to 2 eV in our tests of three dioxides.", "With spin–orbit coupling a gap in r²SCAN+U+rVV10 is usually too narrow, so it needn't be nearer the real one than the gap without.", "r²SCAN+U+rVV10 can choose the wrong magnetic order, or give one to a crystal that really has none."], "caution": "Some of these results are doubtful; see the notes after them.", "values": {"electron_mass_mₑ": 7.1, "electron_masses_by_direction_mₑ": {"in the ab plane": 24, "along c": 2.9}, "electron_density_of_states_mass_mₑ": 4.5, "effective_density_of_conduction_states_at_300_K_per_cm3": 2.4e+20, "conduction_bottom_at": "A", "distance_to_the_next_conduction_band_of_its_spin_eV": 0.35, "distance_to_the_conduction_bottom_of_the_other_spin_eV": 0.63, "hole_mass_mₑ": 21, "hole_masses_by_direction_mₑ": {"in the ab plane": 36, "along c": 11}, "hole_density_of_states_mass_mₑ": 8.1, "effective_density_of_valence_states_at_300_K_per_cm3": 5.7e+20, "valence_top_at": "Γ", "distance_to_the_next_valence_band_of_its_spin_eV": 2.68, "distance_to_the_valence_top_of_the_other_spin_eV": 2.18}, "structure": {"cell": {"a": 6.289, "c": 6.66}, "sites": [["Mn", "1a", 0, 0, 0], ["Pa", "1b", 0, 0, 0.5], ["Cl", "6k", 0.3189, 0, 0.239]], "relaxed_in": "r²SCAN+U+rVV10 (U = 1.7 eV on Mn)", "starting_structure": "a calculated one from the Alexandria database"}, "ground_state": {"method": "r²SCAN+U+rVV10", "program": "dft", "energy_above_hull_meV_per_atom": 88, "magnetic_order": "ferrimagnetic", "kind_of_order_is_decided_in_this_method": false}, "notes_on_the_results": {"notes": ["HSE06 puts the conduction bottom at K, so the electrons' masses may differ from these.", "The gap of these bands, 0.92 eV, is well under HSE06's, 2.57, so their edges may be other states than the real ones, or have other shapes.", "The remaining notes are on the crystal's structure and ground state.", "The crystal's relaxation began in space group C2/m with 8 atoms in the primitive cell, and ended within 0.03 Å of the higher symmetry of space group P-31m.", "The ground state's moments on protactinium are the spins alone, without the orbital moments that spin–orbit coupling brings. The real moments on protactinium, and their order, may be quite different, or they may vanish.", "The magnetic order is undecided, since the lowest states are too close to rank with confidence."], "on_the_method": {"known_error": "We have no test on magnets or on bands as narrow as its electrons' and holes', whose masses depend strongly on the functional and the U, and whose real carriers often hop as small polarons."}}, "run_times": {"this_property": ["r²SCAN+U+rVV10 single point with band energies, 5 runs (8 atoms, 180 k-points, spin-polarised): from 17 s (bands at 74 k-points) to 48 s (bands at 300 k-points) on 16 vCPUs, summing to 2.3 min.", "BoltzTraP2, band interpolation and Boltzmann transport (8 atoms, 5 bands, 454 irreducible k-points): 4 s on 4 vCPUs (AMD EPYC).", "Together these used 37 vCPU-minutes."]}}